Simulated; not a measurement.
{"formula": "La3CoWO6S3", "space_group": "P6_3/m", "property": "point defect", "of": {"defect": "Co vacancy"}, "method": {"name": "HSE06 supercell at one k-point, with the atoms held where r²SCAN left them after a search in PBEsol, and corrected for its size", "program": "VASP 6.6.1, with our DFT code for the band gap and the permittivities, and pydefect 0.10.1 for the correction"}, "notes": ["Charges from +1 to −3 were calculated, in a supercell of 84 atoms whose images lie 10.9 Å apart. There, at one mean-value k-point, away from Γ, VASP relaxed 19 defect structures with PBEsol, and then, with r²SCAN, the best at each charge that the defect held. A relaxation stops, often at its first step in the second functional, once it is predicted to gain under 4 meV more in the first or 8 meV in the second, and that gain is counted. One that runs out of steps may have up to 50 meV left. The size correction (after Kumagai and Oba) uses a static permittivity of 22 to 25 by axis.", "VASP then ran HSE06 on four of the defect's structures and on the perfect cell, with the atoms held. Those are the states that were stable in r²SCAN or might become so, and the hybrid hasn't tested any other charge. The valence-band top is the perfect cell's highest level, moved by r²SCAN's step from its k-point to the true top, and the gap of 2.0 eV is HSE06's by our DFT code. These values leave out spin–orbit coupling, which hardly changes the ground state's gap.", "At a charge of −1 or above, the vacancy's holes can bond the anions around it in many ways. So further starting structures brought those anions together, or moved one towards the empty site. The most promising new structures, if any, were also relaxed in r²SCAN, and count where it finds them clearly lower. A still lower one isn't ruled out.", "The host's Co may turn high-spin beside a defect, which wasn't sought, so lower states may have been missed.", "HSE06 may make the gap of a non-magnetic compound of Co far too wide, as it does pyrite's by over 1 eV, so levels may lie nearer one edge or both than is given.", "The remaining notes are on the crystal's structure and ground state.", "The gap in r²SCAN is typically 20 to 30% too narrow, by our tests."], "caution": "Some of these results are doubtful; see the notes after them.", "structure": {"cell": {"a": 9.385, "c": 5.539}, "sites": [["La", "6h", 0.4055, 0.09, 0.25], ["Co", "2b", 0, 0, 0], ["W", "2c", "1/3", "2/3", 0.25], ["O", "12i", 0.1626, 0.5265, 0.0259], ["S", "6h", 0.0441, 0.8318, 0.25]], "relaxed_in": "r²SCAN", "starting_structure": "a calculated one from the Alexandria database"}, "values": {"host_band_gap_eV": 1.98}, "ground_state": {"method": "r²SCAN", "program": "our DFT code", "energy_above_hull_meV_per_atom": 0, "magnetic_order": "none"}, "notes_on_the_results": {"notes": ["As the Fermi level rises through the gap, the defect's charge seems to go from +1 to −1, then −3. (+1/−1) isn't settled, and came out 0.83 eV above the valence-band top and 1.15 eV below the conduction-band bottom. It takes more than one electron at once (negative U), and there the charge 0 lies 0.41 eV higher. (−1/−3) isn't settled: at a charge of −2, the search for a trapped hole found only one that has at most a quarter of its orbital on any one atom, and whose depth this method can't give. Such a carrier can still be a small polaron that one atom shares with its neighbours. By r²SCAN or r²SCAN+rVV10, with the self-interaction taken out, most that we examined had over two thirds of their orbital on seven atoms. Whatever that state's energy, the charges −1 and −3 cross 1.05 eV above the valence-band top and 0.93 eV below the conduction-band bottom. The charge of −1 may not be stable at all, since the state at a charge of −2 may lie lower.", "Counting from the valence-band top, the study from r²SCAN's energies, in the same gap, has (+1/−1) at 0.70 eV; (−1/−3) unsettled at 0.93 eV. Not all of that study's levels are settled.", "At a charge of −3, its 6 nearest S (at first 2.29 Å away) move about 0.2 Å outwards, and its 2 nearest Co (at first 2.77 Å away) move about 0.15 Å inwards. At a charge of −1, its 6 nearest S (at first 2.29 Å away) move by up to 0.3 Å outwards and 0.5 Å inwards, and its 2 nearest Co (at first 2.77 Å away) move about 0.25 Å inwards, and two S have formed a bond of 2.12 Å. At a charge of +1, its 6 nearest S (at first 2.29 Å away) move by up to 0.4 Å outwards and 0.4 Å inwards, and its 2 nearest Co (at first 2.77 Å away) move about 0.35 Å inwards, and 4 atoms have between them formed 2 S–S bonds of 2.10 Å."], "on_the_method": {"known_error": "This sort of defect wasn't checked systematically, but donors' levels deeper than 0.1 eV were 0.3 eV from measured ones on average, and anion vacancies' 0.5 eV."}}, "run_times": {"this_property": ["Our DFT code, HSE06 single point with band energies (28 atoms, 45 k-points, bands at 3 k-points): 6.4 min on 16 vCPUs (AMD EPYC).", "Our DFT code, r²SCAN single point with band energies (28 atoms, 54 k-points, bands at 4 k-points): 25 s on 4 vCPUs (AMD EPYC).", "Our DFT code, r²SCAN DFPT Γ-point phonons, permittivity and Born charges with their ground state (28 atoms, 96 k-points, further k-points of its own for the field's response): 2.5 min on 16 vCPUs (AMD EPYC).", "pydefect, finite-size charge corrections, 31 runs: 2 to 6 s each on 4 vCPUs, summing to 77 s.", "Its runs, timed or not, include those on the perfect crystal, and the semilocal search for the defect's structures."]}}